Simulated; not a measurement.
{"formula": "IrPd3Pt4", "space_group": "I4/mmm", "property": "optical response and colour of a metal", "method": {"name": "r²SCAN", "program": "dft", "known_error": "In our tests on 21 metals, its reflectance near 633 nm missed the measured one by 4 percentage points in the median, but by 19 to 28 in copper, TiN and AuAl₂, and in an earlier test by 38 in VN."}, "notes": ["The spectrum is that of independent particles, without local fields or spin–orbit coupling. The free electrons' damping isn't calculated, but taken as 0.1 eV. The transitions between bands are smeared by 0.1 eV, and their lifetimes, which would smooth peaks and dips, are left out.", "A reflectance is a flat surface's at normal incidence, and the colour is that of its mirror reflection in daylight. They and ε are means over polarisations. The film is free-standing and has that mean ε, and the sunlight is AM1.5G. The sphere is far smaller than the wavelength, and a value for a range is a mean over photon energy.", "The lowest plasmon is taken as the first energy at which ε₁ rises through zero with an ε₂ under 2, or under 5 if that zero is sharp."], "structure": {"cell": {"a": 3.897, "c": 15.765}, "sites": [["Ir", "2a", 0, 0, 0], ["Pd", "2b", 0, 0, 0.5], ["Pd", "4e", 0, 0, 0.2483], ["Pt", "8g", 0, 0.5, 0.1228]], "relaxed_in": "r²SCAN", "starting_structure": "a calculated one from the Alexandria database"}, "values": {"unscreened_plasma_energy_of_free_electrons_eV": 5.83, "least_unscreened_plasma_energy_over_polarisations_eV": 5.37, "polarisation_of_plasmon_and_onset": "across c", "lowest_plasmon_eV": null, "interband_onset_eV": null, "reflectance_percent": {"450 nm": 72, "550 nm": 76, "633 nm": 78, "650 nm": 78}, "permittivity_at_633_nm": {"ε1": -24, "ε2": 23}, "interband_ε2": {"0.5 eV": 214, "0.75 eV": 111, "1 eV": 59, "1.25 eV": 40, "1.5 eV": 31, "2 eV": 22, "3 eV": 11, "5 eV": 4.4}, "plasmonic_quality_−ε1/ε2_at_633_nm": 1.0, "colour_CIELAB": {"L*": 90, "a*": 0, "b*": 3, "C*": 3}, "sunlight_absorbed_by_an_opaque_piece_percent": 19, "daylight_through_a_10_nm_film_percent": 16, "width_of_hyperbolic_range_eV": 0.0, "absorption_of_a_small_sphere_in_water_um2_per_um3": {"400 to 700 nm": 10, "700 to 1350 nm": 1.8}, "mean_interband_ε2_from_800_to_2500_nm": 80}, "ground_state": {"method": "r²SCAN", "program": "dft", "energy_above_hull_meV_per_atom": 46, "magnetic_order": "none"}, "notes_on_the_results": {"notes": ["The free electrons' plasma energy is 5.83 eV (6.1 across c and 5.4 along c). The plasmon is given for light polarised across c, where the crystal conducts best. That polarisation's ε₁ first rises through zero at 7.57 eV, but with an ε₂ of 3.2 that is too damped to count as a plasmon. With such a loss a zero counts only if its width is under a fifth of its energy, and this one's width is 7.42 eV. That polarisation has no plasmon up to 24 eV.", "For light polarised across c, the ε₂ of the transitions between bands is already over 1 at 0.3 eV, the lowest energy that is looked at, so no onset is given.", "The absorption of a small sphere of it in water has no strong, clear peak between 0.5 and 5 eV, but rises to 120 μm² per μm³ by 5 eV. The sphere's plasmon needs ε₁ near −3.5 and a small ε₂.", "From 7.12 eV to 7.57 eV, ε₁ is negative for one polarisation and positive for another. But to count as hyperbolic it has to be larger in size than ε₂ in both, and no such range is 0.05 eV wide. Within that stretch it comes nearest at 7.35 eV, where ε is −0.15 + 3.3i across c and 0.14 + 3.2i along c."]}, "run_times": {"this_property": ["r²SCAN single point with independent-particle optics (8 atoms, 512 k-points, 151 bands, k·p interpolation between the k-points): 2.5 min on 4 vCPUs (AMD EPYC)."]}}